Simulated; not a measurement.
{"formula": "Zr2Fe2RhIrAl2", "space_group": "P-4m2", "property": "Mössbauer parameters", "of": {"nucleus": "193Ir"}, "method": {"name": "r²SCAN", "program": "dft", "known_error": "These runs use's own PAW data, which differ from the ground state's."}, "notes": ["Spin–orbit coupling is left out, which can move the gradients at and beside Ir. In our tests it moved some heavy elements' by next to nothing, and Bi's in Bi₂Se₃ by over half.", "The remaining notes are on the crystal's structure and ground state.", "r²SCAN puts the magnetic metals Cr, Fe and Co too low in energy beside many of their compounds, so one that has been made can seem unstable, most of all where that element is among its competing phases.", "In an intermetallic compound, boride, carbide or silicide of a transition metal, the gap in r²SCAN can be too wide as well as too narrow."], "structure": {"cell": {"a": 4.364, "c": 6.172}, "sites": [["Zr", "2g", 0, 0.5, 0.2472], ["Fe", "1a", 0, 0, 0], ["Fe", "1c", 0.5, 0.5, 0.5], ["Rh", "1b", 0.5, 0.5, 0], ["Ir", "1d", 0, 0, 0.5], ["Al", "2g", 0, 0.5, 0.7482]], "relaxed_in": "r²SCAN", "starting_structure": "a calculated one from the Open Quantum Materials Database"}, "values": {"sites": {"Ir": {"isomer_shift_mm_per_s": 0.81, "quadrupole_splitting_mm_per_s": -0.12, "Vzz_1e21_V_per_m2": -0.75, "asymmetry": 0, "Vzz_axis": "along c"}}}, "ground_state": {"method": "r²SCAN", "program": "dft", "energy_above_hull_meV_per_atom": 127, "magnetic_order": "none"}, "notes_on_the_results": {"notes": ["The parameters are for atoms at rest. Velocities are for the γ ray of 73 keV. The splitting has the sign of eQVzz, for the ground level's tabulated quadrupole moment Q of +751 mb (Stone, IAEA, INDC(NDS)-0833, 2021).", "By Löwdin's projections in the DFT code, Ir's d orbitals hold 8.02 electrons, and dxy + dx²−y² − (dxz + dyz)/2 − dz² is −0.01, with z along the axis of Vzz. These counts move charge from anions to cations, so they compare only between sites with like neighbours, and to about 0.03 electron. A positive imbalance makes Vzz more positive, but uneven p orbitals, which aren't counted, often outweigh it.", "The isomer shift is against Ir metal, from the density at the nucleus by a straight line that is fitted to the measured shifts of 7 sites. So few sites make the known error itself unsure, and five of them are complex ions, which we calculated in salts of our own choice."]}, "run_times": {"this_property": ["r²SCAN single point with electric field gradients (8 atoms, 360 k-points): 26 s on 4 vCPUs (Intel Xeon).", "r²SCAN single point (8 atoms, 360 k-points): 17 s on 4 vCPUs (AMD EPYC).", "Together these used 2.9 vCPU-minutes."]}}